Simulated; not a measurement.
{"formula": "Mn(VO)2(PO4)2·4H2O", "space_group": "I4/m", "property": "altermagnetism and spin splitting", "method": {"name": "r²SCAN+U (U = 1.7 eV on Mn and 1 eV on V)", "program": "dft", "known_error": "Its classing of a given order agreed with a second analysis for all 137 antiferromagnets in our tests, so it is as sure as the calculated order and structure."}, "notes": ["These values belong to the calculated collinear order, which may well not be the real one, and another order would have others.", "The remaining notes are on the crystal's structure and ground state.", "In our tests on oxides, the gap in r²SCAN with a U missed measured ones by 0.5 eV on average, and was about as often too wide as too narrow.", "r²SCAN+U can choose the wrong magnetic order, or give one to a crystal that really has none."], "caution": "The crystal's structure or ground state is in some doubt; see the notes after the results.", "structure": {"cell": {"a": 6.263, "c": 13.539}, "sites": [["Mn", "2a", 0, 0, 0], ["V", "4e", 0, 0, 0.2765], ["H", "16i", 0.1212, 0.3187, 0.4414], ["P", "4d", 0, 0.5, 0.25], ["O", "4e", 0, 0, 0.158], ["O", "8h", 0.1922, 0.7115, 0], ["O", "16i", 0.0124, 0.3029, 0.3177]], "relaxed_in": "r²SCAN+U (U = 1.7 eV on Mn and 1 eV on V)", "starting_structure": "a calculated one from the Materials Project"}, "values": {"is_altermagnet": false, "largest_spin_moment_within_a_sphere_μB": 4.22}, "ground_state": {"method": "r²SCAN+U", "program": "dft", "energy_above_hull_meV_per_atom": 0, "magnetic_order": "antiferromagnetic", "kind_of_order_is_decided_in_this_method": false}, "notes_on_the_results": {"notes": ["In the calculated order, spins are parallel out to 3.74 Å, and opposed in half of the V–V pairs at 4.49 Å and in half of the Mn–V pairs at 5.36 Å. The real crystal's pattern can be another.", "It isn't an altermagnet, since a translation takes one spin's atoms to the other's, which makes the two spins' bands the same at every k-point. None of the orders that were searched is one.", "The remaining notes are on the crystal's structure and ground state.", "The magnetic order is undecided, since the lowest states are too close to rank with confidence.", "The gap depends on the order: in r²SCAN+U and on the same k-points, another state, with a net moment of 7.0 μB per formula unit, has a gap that is 0.24 eV narrower."]}}